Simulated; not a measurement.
{"formula": "HoPdSn", "space_group": "P-62m", "property": "optical response and colour of a metal", "method": {"name": "r²SCAN", "program": "our DFT code", "known_error": "In our tests on 21 metals, its reflectance near 633 nm missed the measured one by 4 percentage points in the median, but by 19 to 28 in copper, TiN and AuAl₂, and in an earlier test by 38 in VN."}, "notes": ["The spectrum is that of independent particles, without local fields or spin–orbit coupling. The free electrons' damping isn't calculated, but taken as 0.1 eV. The transitions between bands are smeared by 0.1 eV, and their lifetimes, which would smooth peaks and dips, are left out.", "A reflectance is a flat surface's at normal incidence, and the colour is that of its mirror reflection in daylight. They and ε are means over polarisations. The film is free-standing and has that mean ε, and the sunlight is AM1.5G. The sphere is far smaller than the wavelength, and a value for a range is a mean over photon energy. The dip is the lowest clear local minimum from 390 to 750 nm, and its place is only rough.", "The 4f electrons of Ho are held in the core, so every transition from or to them is missing.", "The lowest plasmon is taken as the first energy at which ε₁ rises through zero with an ε₂ under 2, or under 5 if that zero is sharp. The strongest peak of energy loss can lie far higher. Over 8 eV ε₁ often grazes zero, so the plasmon can be many eV wide, and another zero could have counted. Its energy hasn't been tested against measurement.", "The remaining notes are on the crystal's structure and ground state.", "Ho is calculated as trivalent, with its 4f electrons held in the core, so their moment and levels are left out. Its PAW file is pslibrary's, regenerated with an added f projector that was set by agreement with VASP.", "The ground state's values with spin–orbit coupling are our DFT code's without it, plus the changes that VASP finds in r²SCAN, since our DFT code can't add it with our PAW files that hold 4f electrons in the core."], "values": {"unscreened_plasma_energy_of_free_electrons_eV": 3.13, "least_unscreened_plasma_energy_over_polarisations_eV": 2.63, "polarisation_of_plasmon_and_onset": "along c", "lowest_plasmon_eV": 14.17, "interband_onset_eV": null, "reflectance_percent": {"450 nm": 43, "550 nm": 47, "633 nm": 56, "650 nm": 58}, "permittivity_at_633_nm": {"ε1": -1.8, "ε2": 18}, "dip_in_reflectance": {"wavelength_nm": 470, "reflectance_percent": 41}, "interband_ε2": {"0.5 eV": 17, "0.75 eV": 8.4, "1 eV": 19, "1.25 eV": 33, "1.5 eV": 36, "2 eV": 16, "3 eV": 17, "5 eV": 7.3}, "plasmonic_quality_−ε1/ε2_at_633_nm": 0.1, "colour_CIELAB": {"L*": 75, "a*": 4, "b*": 5, "C*": 6}, "sunlight_absorbed_by_an_opaque_piece_percent": 47, "daylight_through_a_10_nm_film_percent": 29, "width_of_hyperbolic_range_eV": 0.0, "absorption_of_a_small_sphere_in_water_um2_per_um3": {"400 to 700 nm": 14, "700 to 1350 nm": 3.1}, "mean_interband_ε2_from_800_to_2500_nm": 23}, "structure": {"cell": {"a": 7.464, "c": 3.982}, "sites": [["Ho", "3f", 0.4071, 0, 0], ["Pd", "1a", 0, 0, 0], ["Pd", "2d", "1/3", "2/3", 0.5], ["Sn", "3g", 0.7418, 0, 0.5]], "relaxed_in": "r²SCAN", "starting_structure": "a calculated one from the Open Quantum Materials Database"}, "ground_state": {"method": "r²SCAN", "program": "our DFT code", "energy_above_hull_meV_per_atom": 0, "magnetic_order_without_4f_moments": "none"}, "notes_on_the_results": {"notes": ["The free electrons' plasma energy is 3.13 eV (2.6 across c and 3.9 along c). The plasmon is given for light polarised along c, where the crystal conducts best. That polarisation's ε₁ first rises through zero at 0.64 eV, but with an ε₂ of 9.0 that is too damped to count as a plasmon. The lowest zero that is sharp, or has little loss, is the plasmon at 14.17 eV.", "Up to 8 eV, the mean ε₂ of the transitions between bands has local peaks of 42 at 1.4 eV and 17 at 3.1 eV. For light polarised along c, the ε₂ of the transitions between bands is already over 1 at 0.3 eV, the lowest energy that is looked at, so no onset is given. A clear window, in which it stays under 1 just above the plasmon, is looked for only where the plasmon lies under 5 eV.", "At 633 nm, by axis, ε is 1.2 + 21i across c and −7.7 + 12i along c. Depending on the polarisation, it reflects 53% across c and 62% along c, a contrast of 9 points.", "The absorption of a small sphere of it in water has no strong, clear peak between 0.5 and 5 eV, but rises to 69 μm² per μm³ by 5 eV. The sphere's plasmon needs ε₁ near −3.5 and a small ε₂.", "From 1.37 eV to 2.31 eV, ε₁ is negative for one polarisation and positive for another, and that is the widest of several such stretches. But to count as hyperbolic it has to be larger in size than ε₂ in both, and no such range is 0.05 eV wide. Within that stretch it comes nearest at 1.49 eV, where ε is 15 + 35i across c and −17 + 42i along c."]}, "run_times": {"this_property": ["Our DFT code, r²SCAN single point with independent-particle optics (9 atoms, 396 k-points, 85 empty bands): 25 min on 4 vCPUs (AMD EPYC)."]}}